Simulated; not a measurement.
{"title": "Electromigration: the electrons' wind on dissolved Ni as it jumps into a vacancy of Rh", "method": "Plane-wave PAW DFT, at 570 eV with a Fermi–Dirac smearing of 0.1 eV and no spin–orbit coupling, in a cell of 64 sites at the cold lattice. r²SCAN relaxed this named jump's ends, from shaken starts, and its path, by a nudged elastic band of five images, and searched its start and top for lower electronic states. Other routes through the crystal weren't searched here. On a spline through that band, and with no further relaxation, 17 images (half of them by symmetry) gave self-consistent Hamiltonians on 5×5×5 k-points, which the program projected on s, p and d orbitals on 2×2×2. The highest energy is that of a parabola through the top three. The wind is from our own script, and not from that program. It sets each Hamiltonian into the infinite crystal, solves for the scattered waves at the Fermi level (broadened by 0.06 eV) to all orders, fills them as a current would with one relaxation time for all, in both spins, and sums their work on the atom and its yielding neighbours. Between images it interpolates the Hamiltonians by a cubic, and takes more points of that wherever the force peaks. PBEsol and RPBE take the same path, scaled to each one's own volume of the crystal, and start from the same spin state. This is a jump in the bulk, whereas atoms in a thin line mostly move along its boundaries and faces.", "our tests": "From cells of 64 sites to ones of 108 or 125, r²SCAN's K changed by 1 to 11% for the own atoms of Al, Cu and Mo, by 9 µΩ·cm (over half of a value near zero) for Rh's, and by 40% for Ni in NiAl. From about 100 sites to twice as many, it changed by 7% for that jump and by 4% for one of Al in CuAl2. Twice as many images changed it by 2% or less for Mn in Cu and Nb in Al3Nb, by 3 and 12 µΩ·cm (17% and nearly all, of values near zero) for Ir in IrAl and Rh in RhSi, and by 6 to 48% for Co in Cu, Rh, Ir, W and Co2Si, whose electronic state seems to switch on the way. A band of 11 images changed it by at most 5% in five crooked jumps, and twice the broadening raised Mo's by 11%. On unrelaxed jumps in PBEsol, a rough second route through the program's own linear response gave the force at the top within about 15% in Cu and Al and 35% in Mo. The single relaxation time is untested, and matters most where electrons and holes nearly cancel.", "lab check": "This method missed its lab check. Against 14 firmly measured effective charges times resistivities, nearly all in noble or simple metals, the main method had the wrong sign in 1 (sodium, whose cold cell distorted), and erred by a factor of 1.7 on average, with a wrong sign counted as tenfold. Against 14 less certain ones it had the wrong sign in 4, and the factor was 3.3. In transition metals its sign was wrong in 3 of 4. Most measurements include the direct force, and laboratories differ severalfold. We found none for Ru, Mo, Rh, Ir, W or a compound.", "host": {"formula": "Rh", "structure": "fcc", "space group": "Fm-3m (225)", "a, b and c in r²SCAN, Å": [3.802, 3.802, 3.802]}, "jump": {"sites": "from the Rh site to another", "length, Å": 2.69, "in units of a, b and c": [0.0, 0.5, 0.5]}, "result": {"about": "K is the current's work over the whole jump, divided by the jump's length, the charge e and the current density. It's negative where the atom is pushed along the electrons' flow, towards the anode, and K over the metal's resistivity is the wind's part of this jump's effective charge Z*. The field's direct force isn't in it. An element's measured Z* combines all the jumps that carry it through the crystal, and a solute's also has the flow of vacancies around it.", "the wind's coefficient K, in µΩ·cm, for a current along the jump": {"r²SCAN": -13, "PBEsol": -16, "RPBE": -13}, "K with the Fermi level 0.05 eV lower and higher, in r²SCAN": [-15, -11], "direction": "The direction is uncertain, as a value lies within 20 µΩ·cm of zero or changes sign with the Fermi level. K's real sign may be the opposite, since this method often had the wrong sign against the few, uncertain measurements in transition metals. This record's doubts may reach the sign too.", "the size of its mean force at 10 MA/cm², in r²SCAN, eV/µm": 0.013, "the highest energy over the start, with no current, eV": {"r²SCAN": 1.1, "PBEsol": 1.26, "RPBE": 1.09}, "rates": {"about": "The common logarithm of (kT/h) exp(−E/kT), per second, for this jump once the vacancy is there, with the highest energy as E. The prefactor is assumed, so it may be a power of ten or two off. In our tests, larger cells changed such barriers by up to 7%, or by up to about 2.5 powers of ten at 105 °C.", "105 °C": {"r²SCAN": -1.8, "PBEsol": -3.9, "RPBE": -1.6}, "400 °C": {"r²SCAN": 4.9, "PBEsol": 3.7, "RPBE": 5.0}}}, "along the path, in r²SCAN": {"the atom's progress along the jump at each image, Å": [0.01, 0.17, 0.33, 0.49, 0.66, 0.83, 1.0, 1.17, 1.34, 1.52, 1.69, 1.86, 2.03, 2.19, 2.36, 2.52, 2.68], "energy at each image, eV": [0.0, 0.04, 0.17, 0.36, 0.6, 0.84, 1.0, 1.08, 1.1, 1.08, 1.0, 0.84, 0.6, 0.36, 0.17, 0.04, 0.0], "K in each stretch between images, µΩ·cm": [-98, -61, -25, 1, 11, -6, 30, 38, 37, 30, -6, 11, 1, -25, -61, -98], "its nearest atoms in r²SCAN, Å": {"at the start": ["6 Rh at 2.66", "4 Rh at 2.68", "1 Rh at 2.69"], "at the top": ["4 Rh at 2.42"]}, "its moment at each image, μB": [0.7, 0.8, 0.8, 0.8, 0.9, 0.9, 1.0, 1.0, 1.0, 1.0, 1.0, 0.9, 0.9, 0.8, 0.8, 0.8, 0.7], "the whole defect's resistivity, µΩ·cm per at.%": {"by our script, with Ziman's formula, along the jump": {"at the start": 3.82, "at the middle image": 4.8}, "at the start, as a mean over directions": {"by that formula": 4.09, "by the program's own solver, in r²SCAN": 4.04}}}, "doubts": ["Some of these results are doubtful; see the notes after them."], "series": ["The electrons' wind on dissolved Ni in conductors for wiring", "The electrons' wind on atoms that jump 2.69 Å into a vacancy of Rh"], "structures, in r²SCAN": {"crystal": {"primitive vectors, Å": [[0.0, 1.9011, 1.9011], [1.9011, 0.0, 1.9011], [1.9011, 1.9011, 0.0]], "atoms, Å": ["Rh 0 0 0"], "supercell, in primitive vectors": [[4, 0, 0], [0, 4, 0], [0, 0, 4]]}, "the jump's two sites, Å": [[0.0, 0.0, 0.0], [0.0, 1.9011, 1.9011]], "the atom and its nearest at the start, from its first site": ["Ni 0 0.009 0.009", "Rh 1.877 1.891 0.018", "Rh 1.877 0.018 1.891", "Rh -1.876 0.018 1.892", "Rh -1.877 1.892 0.018", "Rh 0 -1.872 1.893", "Rh 0 1.893 -1.872", "Rh -1.887 -1.887 -0.001", "Rh -1.887 -0.001 -1.887", "Rh 1.887 -0.001 -1.888", "Rh 1.887 -1.888 -0.002", "Rh 0 -1.896 -1.896", "Rh 0 0.017 3.782", "Rh 0 3.782 0.017", "Rh -3.791 0 0", "Rh 3.791 0 0", "Rh 0 -3.795 0", "Rh 0 0 -3.795"], "the atom and its nearest at the top, from its first site": ["Ni 0 0.95 0.95", "Rh 1.998 1.913 -0.012", "Rh 1.998 -0.012 1.912", "Rh -1.998 -0.012 1.913", "Rh -1.998 1.913 -0.011", "Rh 0 -1.826 1.867", "Rh 0 1.866 -1.825", "Rh 0 0.035 3.726", "Rh 0 3.727 0.034", "Rh -1.886 -1.871 -0.003", "Rh -1.887 -0.003 -1.871", "Rh 1.886 3.772 1.904", "Rh 1.887 1.904 3.772", "Rh 1.887 -1.872 -0.003", "Rh -1.887 1.905 3.773", "Rh -1.887 3.773 1.904", "Rh 1.887 -0.004 -1.872", "Rh 0 -1.872 -1.872", "Rh 0 3.773 3.773"]}, "notes_on_the_results": {"doubts": ["The search found moments, which the wind's runs have, but the path was relaxed without them."]}, "run_times": ["r²SCAN relaxation of the perfect crystal (1 atoms): 4 s on 8 vCPUs (AMD EPYC).", "r²SCAN relaxations and nudged elastic band in the DFT code (63 atoms): 4,331 s on 16 vCPUs (AMD EPYC).", "r²SCAN single points along a jump, with their models in local orbitals, in the DFT code (63 atoms): 7,813 s on 16 vCPUs (Intel Xeon).", "PBEsol stresses of the perfect crystal, for its volume, in the DFT code (1 atoms): 6 s on 8 vCPUs (AMD EPYC).", "PBEsol single points along a jump, with their models in local orbitals, in the DFT code (63 atoms): 4,911 s on 16 vCPUs (Intel Xeon).", "RPBE stresses of the perfect crystal, for its volume, in the DFT code (1 atoms): 6 s on 8 vCPUs (AMD EPYC).", "RPBE single points along a jump, with their models in local orbitals, in the DFT code (63 atoms): 2,602 s on 16 vCPUs (AMD EPYC).", "r²SCAN residual resistivity in the DFT code (63 atoms): 527 s on 16 vCPUs (AMD EPYC)."]}